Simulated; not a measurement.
{"material": "Zn₀.₈₇₅Mg₀.₁₂₅S₀.₄₃₇₅Se₀.₅₆₂₅/Ge on GaAs(110)", "family": "junctions between semiconductors of different families", "design": {"substrate": "GaAs", "face": "110", "first": "Zn0.875Mg0.125S0.4375Se0.5625", "second": "Ge"}, "junction": "Zn₀.₈₇₅Mg₀.₁₂₅S₀.₄₃₇₅Se₀.₅₆₂₅/Ge on GaAs(110)", "substrate": "GaAs", "face": "110", "method": "VASP. Each layer is strained to the substrate's lattice and relaxed in r²SCAN+rVV10. Its band edges are HSE06's, plus the shift that spin–orbit coupling gives the valence edge in r²SCAN. A superlattice of the two, relaxed in r²SCAN, lines them up. An alloy's conduction edge is the centre of its lowest unfolded valley. Its valence edge comes from the centre of its cell's three top levels, split again by the standard three-band formula, with its parents' calculated splitting under this strain and the cell's own strength of spin–orbit coupling.", "check_against_measurements": {"summary": "Against 14 measured junctions between families, the barrier for holes missed by 0.38 eV on average and by up to 0.75. Ten have germanium or its tin alloy as one side, six of them from one laboratory, and all ten steps came out too large in size. Only two join a III–V to a II–VI, and both came out about 0.2 eV too small. The other two, with silicon and copper chloride, came out 0.6 eV too small, and silicon-rich layers were left out of these rules after that was seen. Ten were measured on (001), where the offset depends on the interface's make-up, and all were calculated on (110). Barriers for electrons missed by 0.34 on average, their changes were no better than predicting none, and the gaps weren't scored.", "properties": {"barrier for holes": {"bar": "missed, with values 0.38 eV off on average against a bar of 0.34, though its error in a change is 0.17 where predicting no change has 0.49", "least_change_taken_as_resolved": "0.65 eV"}}, "failed": {"barrier for electrons": "an error in a change of 0.34 eV, against a bar of 0.17 and 0.33 for predicting no change"}}, "limits": "The atoms are at rest and the interfaces abrupt. Each layer is taken as coherent and uniform, whether or not it could be grown so. This method's gaps are mostly too small, by up to about 0.3 eV in cubic III–V compounds, 0.5 in cubic II–VI ones and 0.9 in ZnO, so it can close a narrow gap that is really open. Real interfaces between families mix and dope each other, which is left out. Against the centre of the top levels in cells of 256 atoms, in r²SCAN without spin–orbit coupling, an alloy's valence edge was mostly within 0.04 eV, but up to 0.12 too low in alloys of very unlike anions, whose highest, partly localised level lay up to 0.18 above it. The small cell also mixes the valleys, so the conduction edge can lie 0.3 eV above the cell's lowest level, and is then uncertain by about 0.1.", "definition": "A barrier is the step in energy that a carrier meets in passing from the first layer into the second, as the mean of the superlattice's two interfaces. For electrons it is the second layer's conduction edge less the first's, and for holes the first layer's valence edge less the second's.", "barriers_eV": {"HSE06": {"electrons": -0.075, "holes": -1.768}, "HSE06 with spin–orbit coupling": {"electrons": -0.075, "holes": -1.81}}, "alignment_as_calculated": "of type I, with both carriers in the second layer, though its smaller barrier is near enough to zero for the method's error to change the type", "first_layer": {"material": "Zn0.875Mg0.125S0.4375Se0.5625", "cell": "one special quasirandom structure of 32 atoms", "unstrained_a_by_Vegards_law_A": 5.562, "mean_strain_in_plane_percent": 1.6, "strain_along_growth_axis_percent": -1.26, "mean_tensile_stress_in_plane_GPa": 2.0, "mean_bond_lengths_A": {"Mg–S": 2.441, "Mg–Se": 2.544, "Zn–S": 2.362, "Zn–Se": 2.457}, "band_gap_eV": {"HSE06": 2.649, "HSE06 with spin–orbit coupling": 2.596}, "HSE06_valleys_above_conduction_edge_eV": {"Γ": [0.0], "L": [1.19, 1.21, 1.38, 1.38], "X": [1.26, 1.27, 1.26], "Δ": [1.39, 1.4, 1.39]}, "splitting_of_top_two_valence_bands_from_its_parents_under_this_strain_eV": 0.121, "small_cells_own_highest_level_above_the_valence_edge_eV": 0.011, "structure_before_relaxing": {"cell_A": [[7.992, 0.0, 0.0], [0.0, 11.302, 0.0], [0.0, 0.0, 7.791]], "symbols": ["Zn", "S", "Zn", "S", "Zn", "Se", "Zn", "S", "Zn", "S", "Zn", "S", "Mg", "Se", "Zn", "Se", "Zn", "Se", "Zn", "S", "Zn", "Se", "Zn", "Se", "Zn", "S", "Mg", "Se", "Zn", "Se", "Zn", "Se"], "positions_A": [[0.0, 0.0, 0.974], [0.0, 1.413, 2.922], [1.998, 2.826, 2.922], [1.998, 4.238, 0.974], [0.0, 0.0, 4.87], [0.0, 1.413, 6.817], [1.998, 2.826, 6.817], [1.998, 4.238, 4.87], [0.0, 5.651, 0.974], [0.0, 7.064, 2.922], [1.998, 8.476, 2.922], [1.998, 9.889, 0.974], [0.0, 5.651, 4.87], [0.0, 7.064, 6.817], [1.998, 8.476, 6.817], [1.998, 9.889, 4.87], [3.996, 0.0, 0.974], [3.996, 1.413, 2.922], [5.994, 2.826, 2.922], [5.994, 4.238, 0.974], [3.996, 0.0, 4.87], [3.996, 1.413, 6.817], [5.994, 2.826, 6.817], [5.994, 4.238, 4.87], [3.996, 5.651, 0.974], [3.996, 7.064, 2.922], [5.994, 8.476, 2.922], [5.994, 9.889, 0.974], [3.996, 5.651, 4.87], [3.996, 7.064, 6.817], [5.994, 8.476, 6.817], [5.994, 9.889, 4.87]]}, "structure_after_relaxing": {"cell_A": [[7.992, 0.0, 0.0], [0.0, 11.302, 0.0], [0.0, 0.0, 7.767]], "symbols": ["Zn", "S", "Zn", "S", "Zn", "Se", "Zn", "S", "Zn", "S", "Zn", "S", "Mg", "Se", "Zn", "Se", "Zn", "Se", "Zn", "S", "Zn", "Se", "Zn", "Se", "Zn", "S", "Mg", "Se", "Zn", "Se", "Zn", "Se"], "positions_A": [[0.078, 0.012, 1.028], [0.024, 1.469, 2.886], [1.957, 2.848, 2.891], [1.986, 4.248, 0.988], [0.014, 0.083, 4.789], [0.024, 1.475, 6.816], [2.011, 2.92, 6.814], [2.048, 4.183, 4.834], [0.02, 5.579, 1.008], [0.094, 7.039, 2.837], [2.015, 8.41, 2.834], [1.99, 9.901, 1.007], [0.09, 5.624, 4.801], [0.007, 7.099, 6.859], [1.993, 8.535, 6.875], [1.986, 9.89, 4.821], [3.915, -0.055, 0.98], [3.981, 1.453, 2.887], [6.046, 2.797, 2.833], [6.005, 4.275, 0.999], [3.984, 0.019, 4.858], [3.974, 1.456, 6.831], [5.983, 2.872, 6.879], [5.945, 4.224, 4.83], [3.973, 5.554, 1.019], [3.907, 6.979, 2.89], [5.989, 8.302, 2.91], [6.0, 9.956, 0.983], [3.907, 5.609, 4.796], [3.969, 7.043, 6.81], [5.979, 8.487, 6.818], [6.007, 9.943, 4.862]]}}, "second_layer": {"material": "Ge", "cell": "four atoms", "unstrained_a_by_Vegards_law_A": 5.65, "mean_strain_in_plane_percent": 0.02, "strain_along_growth_axis_percent": 0.04, "mean_tensile_stress_in_plane_GPa": -0.0, "mean_bond_lengths_A": {"Ge–Ge": 2.447}, "band_gap_eV": {"HSE06": 0.806, "HSE06 with spin–orbit coupling": 0.711}, "HSE06_valleys_above_conduction_edge_eV": {"L": [0.0, 0.0, -0.0, -0.0], "Γ": [0.08], "Δ": [0.24, 0.24, 0.24], "X": [0.44, 0.44, 0.44]}, "r2SCAN_splitting_of_top_two_valence_bands_eV": 0.002, "structure_before_relaxing": {"cell_A": [[3.996, 0.0, 0.0], [0.0, 5.651, 0.0], [0.0, 0.0, 3.995]], "symbols": ["Ge", "Ge", "Ge", "Ge"], "positions_A": [[0.0, 0.0, 0.999], [0.0, 1.413, 2.996], [1.998, 2.826, 2.996], [1.998, 4.238, 0.999]]}, "structure_after_relaxing": {"cell_A": [[3.996, 0.0, 0.0], [0.0, 5.651, 0.0], [0.0, 0.0, 3.997]], "symbols": ["Ge", "Ge", "Ge", "Ge"], "positions_A": [[0.0, 0.0, 0.999], [-0.0, 1.413, 2.998], [1.998, 2.826, 2.998], [1.998, 4.238, 0.999]]}}, "superlattice_before_relaxing": {"cell_A": [[7.992, 0.0, 0.0], [0.0, 11.302, 0.0], [0.0, 0.0, 31.521]], "symbols": ["Zn", "S", "Zn", "S", "Zn", "Se", "Zn", "S", "Zn", "S", "Zn", "S", "Mg", "Se", "Zn", "Se", "Zn", "Se", "Zn", "S", "Zn", "Se", "Zn", "Se", "Zn", "S", "Mg", "Se", "Zn", "Se", "Zn", "Se", "Zn", "S", "Zn", "S", "Zn", "Se", "Zn", "S", "Zn", "S", "Zn", "S", "Mg", "Se", "Zn", "Se", "Zn", "Se", "Zn", "S", "Zn", "Se", "Zn", "Se", "Zn", "S", "Mg", "Se", "Zn", "Se", "Zn", "Se", "Ge", "Ge", "Ge", "Ge", "Ge", "Ge", "Ge", "Ge", "Ge", "Ge", "Ge", "Ge", "Ge", "Ge", "Ge", "Ge", "Ge", "Ge", "Ge", "Ge", "Ge", "Ge", "Ge", "Ge", "Ge", "Ge", "Ge", "Ge", "Ge", "Ge", "Ge", "Ge", "Ge", "Ge", "Ge", "Ge", "Ge", "Ge", "Ge", "Ge", "Ge", "Ge", "Ge", "Ge", "Ge", "Ge", "Ge", "Ge", "Ge", "Ge", "Ge", "Ge", "Ge", "Ge", "Ge", "Ge", "Ge", "Ge", "Ge", "Ge", "Ge", "Ge", "Ge", "Ge"], "positions_A": [[0.078, 0.012, 1.028], [0.024, 1.469, 2.886], [1.957, 2.848, 2.891], [1.986, 4.248, 0.988], [0.014, 0.083, 4.789], [0.024, 1.475, 6.816], [2.011, 2.92, 6.814], [2.048, 4.183, 4.834], [0.02, 5.579, 1.008], [0.094, 7.039, 2.837], [2.015, 8.41, 2.834], [1.99, 9.901, 1.007], [0.09, 5.624, 4.801], [0.007, 7.099, 6.859], [1.993, 8.535, 6.875], [1.986, 9.89, 4.821], [3.915, 11.247, 0.98], [3.981, 1.453, 2.887], [6.046, 2.797, 2.833], [6.005, 4.275, 0.999], [3.984, 0.019, 4.858], [3.974, 1.456, 6.831], [5.983, 2.872, 6.879], [5.945, 4.224, 4.83], [3.973, 5.554, 1.019], [3.907, 6.979, 2.89], [5.989, 8.302, 2.91], [6.0, 9.956, 0.983], [3.907, 5.609, 4.796], [3.969, 7.043, 6.81], [5.979, 8.487, 6.818], [6.007, 9.943, 4.862], [0.078, 0.012, 8.795], [0.024, 1.469, 10.653], [1.957, 2.848, 10.658], [1.986, 4.248, 8.755], [0.014, 0.083, 12.556], [0.024, 1.475, 14.583], [2.011, 2.92, 14.581], [2.048, 4.183, 12.601], [0.02, 5.579, 8.775], [0.094, 7.039, 10.604], [2.015, 8.41, 10.601], [1.99, 9.901, 8.774], [0.09, 5.624, 12.568], [0.007, 7.099, 14.626], [1.993, 8.535, 14.642], [1.986, 9.89, 12.588], [3.915, 11.247, 8.747], [3.981, 1.453, 10.654], [6.046, 2.797, 10.6], [6.005, 4.275, 8.766], [3.984, 0.019, 12.625], [3.974, 1.456, 14.598], [5.983, 2.872, 14.646], [5.945, 4.224, 12.597], [3.973, 5.554, 8.786], [3.907, 6.979, 10.657], [5.989, 8.302, 10.677], [6.0, 9.956, 8.75], [3.907, 5.609, 12.563], [3.969, 7.043, 14.577], [5.979, 8.487, 14.585], [6.007, 9.943, 12.629], [0.0, 0.0, 16.533], [0.0, 1.413, 18.532], [1.998, 2.826, 18.532], [1.998, 4.238, 16.533], [0.0, 0.0, 20.53], [0.0, 1.413, 22.528], [1.998, 2.826, 22.528], [1.998, 4.238, 20.53], [0.0, 0.0, 24.527], [0.0, 1.413, 26.525], [1.998, 2.826, 26.525], [1.998, 4.238, 24.527], [0.0, 0.0, 28.524], [0.0, 1.413, 30.522], [1.998, 2.826, 30.522], [1.998, 4.238, 28.524], [0.0, 5.651, 16.533], [0.0, 7.064, 18.532], [1.998, 8.477, 18.532], [1.998, 9.889, 16.533], [0.0, 5.651, 20.53], [0.0, 7.064, 22.528], [1.998, 8.477, 22.528], [1.998, 9.889, 20.53], [0.0, 5.651, 24.527], [0.0, 7.064, 26.525], [1.998, 8.477, 26.525], [1.998, 9.889, 24.527], [0.0, 5.651, 28.524], [0.0, 7.064, 30.522], [1.998, 8.477, 30.522], [1.998, 9.889, 28.524], [3.996, 0.0, 16.533], [3.996, 1.413, 18.532], [5.994, 2.826, 18.532], [5.994, 4.238, 16.533], [3.996, 0.0, 20.53], [3.996, 1.413, 22.528], [5.994, 2.826, 22.528], [5.994, 4.238, 20.53], [3.996, 0.0, 24.527], [3.996, 1.413, 26.525], [5.994, 2.826, 26.525], [5.994, 4.238, 24.527], [3.996, 0.0, 28.524], [3.996, 1.413, 30.522], [5.994, 2.826, 30.522], [5.994, 4.238, 28.524], [3.996, 5.651, 16.533], [3.996, 7.064, 18.532], [5.994, 8.477, 18.532], [5.994, 9.889, 16.533], [3.996, 5.651, 20.53], [3.996, 7.064, 22.528], [5.994, 8.477, 22.528], [5.994, 9.889, 20.53], [3.996, 5.651, 24.527], [3.996, 7.064, 26.525], [5.994, 8.477, 26.525], [5.994, 9.889, 24.527], [3.996, 5.651, 28.524], [3.996, 7.064, 30.522], [5.994, 8.477, 30.522], [5.994, 9.889, 28.524]]}, "superlattice_after_relaxing": {"cell_A": [[7.992, 0.0, 0.0], [0.0, 11.302, 0.0], [0.0, 0.0, 31.521]], "symbols": ["Zn", "S", "Zn", "S", "Zn", "Se", "Zn", "S", "Zn", "S", "Zn", "S", "Mg", "Se", "Zn", "Se", "Zn", "Se", "Zn", "S", "Zn", "Se", "Zn", "Se", "Zn", "S", "Mg", "Se", "Zn", "Se", "Zn", "Se", "Zn", "S", "Zn", "S", "Zn", "Se", "Zn", "S", "Zn", "S", "Zn", "S", "Mg", "Se", "Zn", "Se", "Zn", "Se", "Zn", "S", "Zn", "Se", "Zn", "Se", "Zn", "S", "Mg", "Se", "Zn", "Se", "Zn", "Se", "Ge", "Ge", "Ge", "Ge", "Ge", "Ge", "Ge", "Ge", "Ge", "Ge", "Ge", "Ge", "Ge", "Ge", "Ge", "Ge", "Ge", "Ge", "Ge", "Ge", "Ge", "Ge", "Ge", "Ge", "Ge", "Ge", "Ge", "Ge", "Ge", "Ge", "Ge", "Ge", "Ge", "Ge", "Ge", "Ge", "Ge", "Ge", "Ge", "Ge", "Ge", "Ge", "Ge", "Ge", "Ge", "Ge", "Ge", "Ge", "Ge", "Ge", "Ge", "Ge", "Ge", "Ge", "Ge", "Ge", "Ge", "Ge", "Ge", "Ge", "Ge", "Ge", "Ge", "Ge"], "positions_A": [[0.094, -0.036, 0.96], [0.029, 1.311, 2.914], [1.965, 2.674, 2.883], [1.991, 4.13, 0.988], [0.016, -0.079, 4.796], [0.026, 1.318, 6.808], [2.017, 2.756, 6.78], [2.054, 4.029, 4.809], [0.022, 5.54, 0.903], [0.087, 6.881, 2.849], [2.012, 8.231, 2.821], [1.993, 9.755, 0.989], [0.095, 5.456, 4.793], [0.01, 6.935, 6.841], [1.992, 8.373, 6.826], [1.988, 9.737, 4.785], [3.906, 11.195, 0.869], [3.987, 1.284, 2.884], [6.052, 2.62, 2.817], [6.007, 4.142, 0.989], [3.987, -0.14, 4.847], [3.978, 1.297, 6.817], [5.985, 2.712, 6.836], [5.95, 4.07, 4.794], [3.978, 5.526, 0.94], [3.908, 6.827, 2.917], [5.984, 8.132, 2.876], [6.005, 9.833, 0.957], [3.913, 5.453, 4.799], [3.973, 6.89, 6.8], [5.982, 8.329, 6.77], [6.009, 9.783, 4.812], [0.079, -0.152, 8.773], [0.028, 1.306, 10.628], [1.962, 2.683, 10.603], [1.992, 4.092, 8.714], [0.016, -0.109, 12.511], [0.012, 1.349, 14.519], [2.012, 2.853, 14.576], [2.047, 4.018, 12.527], [0.023, 5.418, 8.762], [0.088, 6.87, 10.6], [2.011, 8.238, 10.539], [1.991, 9.74, 8.723], [0.095, 5.451, 12.563], [0.001, 7.019, 14.599], [2.012, 8.484, 14.631], [1.985, 9.72, 12.502], [3.918, 11.087, 8.732], [3.986, 1.289, 10.645], [6.053, 2.631, 10.539], [6.006, 4.116, 8.718], [3.986, -0.178, 12.6], [3.986, 1.329, 14.56], [5.984, 2.81, 14.624], [5.955, 4.066, 12.513], [3.977, 5.398, 8.767], [3.91, 6.823, 10.635], [5.987, 8.139, 10.624], [6.002, 9.792, 8.706], [3.913, 5.422, 12.522], [3.984, 6.956, 14.5], [5.97, 8.476, 14.653], [6.013, 9.77, 12.573], [-0.003, 0.044, 16.648], [-0.007, 1.6, 18.548], [1.99, 3.014, 18.56], [1.993, 4.306, 16.486], [-0.005, 0.168, 20.545], [-0.003, 1.584, 22.544], [1.993, 2.997, 22.567], [1.99, 4.406, 20.568], [-0.002, 0.168, 24.539], [-0.002, 1.571, 26.54], [1.997, 2.982, 26.567], [1.994, 4.404, 24.569], [-0.0, 0.186, 28.552], [0.019, 1.479, 30.625], [1.998, 2.902, 30.471], [2.0, 4.43, 28.55], [-0.005, 5.695, 16.689], [-0.007, 7.254, 18.574], [1.991, 8.664, 18.576], [2.003, 9.959, 16.509], [-0.005, 5.818, 20.557], [-0.004, 7.233, 22.549], [1.993, 8.644, 22.576], [1.992, 10.056, 20.58], [-0.002, 5.818, 24.54], [-0.004, 7.234, 26.525], [1.997, 8.643, 26.576], [1.995, 10.057, 24.574], [0.001, 5.833, 28.515], [0.004, 7.092, 30.592], [1.998, 8.515, 30.481], [2.001, 10.075, 28.575], [3.989, 0.056, 16.687], [3.99, 1.611, 18.57], [5.99, 3.017, 18.577], [5.99, 4.3, 16.502], [3.989, 0.168, 20.552], [3.989, 1.584, 22.545], [5.989, 2.994, 22.577], [5.989, 4.407, 20.581], [3.992, 0.167, 24.533], [3.996, 1.574, 26.524], [5.993, 2.986, 26.576], [5.992, 4.406, 24.576], [3.998, 0.193, 28.529], [3.98, 1.478, 30.6], [5.997, 2.876, 30.501], [5.994, 4.415, 28.574], [3.991, 5.698, 16.654], [3.992, 7.257, 18.551], [5.991, 8.669, 18.584], [5.978, 9.958, 16.519], [3.99, 5.816, 20.541], [3.99, 7.229, 22.543], [5.989, 8.642, 22.569], [5.988, 10.059, 20.582], [3.992, 5.817, 24.542], [3.998, 7.233, 26.533], [5.993, 8.65, 26.548], [5.99, 10.061, 24.555], [3.997, 5.837, 28.534], [3.998, 7.094, 30.623], [5.999, 8.492, 30.415], [5.992, 10.07, 28.543]]}, "run_times": ["r²SCAN+rVV10 relaxation of a strained layer in VASP, 2 runs (4 to 32 atoms): 121 to 2,110 s each on 16 vCPUs (AMD EPYC, Intel Xeon).", "r²SCAN and HSE06 levels of a strained layer in VASP, 2 runs (4 to 32 atoms): 413 to 2,183 s each on 16 vCPUs (AMD EPYC).", "r²SCAN levels of a strained layer, without and with spin–orbit coupling, in VASP, 2 runs (4 to 32 atoms): 45 to 668 s each on 16 vCPUs (AMD EPYC, Intel Xeon).", "r²SCAN relaxation of the superlattice in VASP (128 atoms): 2,566 s on 60 vCPUs (Intel Xeon)."]}